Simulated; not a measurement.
{"step": "Ti(NH3)CpCl2* → Ti(HCl)(NH2)CpCl*", "abbreviations": {"Cp": "cyclopentadienyl, C5H5"}, "face": "TiN(100)", "about": "Part of a network of reactions for the thermal atomic layer deposition of TiN on itself. The slab was cut from the crystal at rev-vdW-DF2's lattice (a = 4.230 Å), and is 6.4 Å thick, with its lowest 50% of atoms held and N and Ti outermost. In rev-vdW-DF2 it had the lowest surface energy of 6 endings with the film's own formula, of 6 low-index faces that aren't polar, each in its smallest cell. In rev-vdW-DF2's tests of this slab with Cl, CO and an adatom, a finer k-mesh than the energies' moved an energy of adsorption by up to 0.03 eV (1.4%), a wider cell (where the site was the same) by 0.010 eV (0.5%), and more held layers by 0.12 eV (6.2%), where the percentages are of those energies' mean size. Its low work function can bring the program's warning of density in the vacuum, but 7.5 Å more vacuum moved the energies of NH₃, NH₂ and Br by under 0.001 eV (0.1% of their binding). Vibrations are taken on a rigid slab, so by the reduced mass the stretch of a bond to one of its N, other than H's, can be a quarter or more too low.", "method": "Plane-wave PAW DFT in our DFT code. rev-vdW-DF2 made the structures and vibrations, from starts that learned potentials proposed, and r²SCAN+rVV10, optB88-vdW and RPBE are single points on those structures. optB88-vdW is close kin to rev-vdW-DF2, so their agreement shows little, and RPBE has no dispersion, so it binds large fragments too weakly. A star marks what is adsorbed. Each fragment is alone in its cell on a clean face, where a film that grows is crowded and rough. Energies are electronic, with no zero-point energy unless they say so. The slab is Ti48N48, with its lowest 48 atoms held, in a cell of 1.07 nm² by 27.5 Å, with a dipole correction. Its k-mesh is 2×2 shifted for structures and 3×3 for energies, which are extrapolated from a Gaussian smearing of 0.2 eV. Each energy had a search for lower electronic states. rev-vdW-DF2's also tested for a magnet, and the other methods have spin only where it found one. Wavenumbers are with the slab held still, so by the reduced mass the stretch of a bond to one of its atoms is too low, by up to about half where that atom is much the lighter. Reactants and products are each at their lowest found, and apart, from runs that aren't among those timed here. Atoms count as bonded within 1.22 times the sum of their covalent radii plus 0.1 Å, and hollows of different stacking aren't told apart.", "search": "The learned potential PET-MAD began 36 scans and 80 guesses with the bonds half made, and refined the lowest. Another learned potential climbed from 32 copies of the lowest tops. DFT tried 1 of the lowest paths, and a lower one may exist. Moves between sites and conformers are taken to be faster than the step. One calculator jumped between all these structures, which is the likely cause of any warning on its trajectory's energy.", "known_errors": ["Against 15 barriers of small molecules on Ru, Rh, Ir and NiAl, derived from measurements (three are those of functionals that match molecular beams, one of them RPBE), the mean absolute error was 0.41 eV (46% of the mean size) in rev-vdW-DF2, 0.50 (55%) in r²SCAN+rVV10, 0.35 (39%) in optB88-vdW and 0.16 (18%) in RPBE. On average rev-vdW-DF2 put the 7 from the gas 0.56 eV (77%) too low, the 5 splittings on the surface 0.29 eV (31%) too low and the 3 recombinations 0.28 eV (22%) too high. In rev-vdW-DF2, 29 differences between them of over 0.2 eV (0.87 on average) were 58% off, and 86% had the right sign. So rev-vdW-DF2 missed our pass mark (0.2 eV and 25%, with differences under 50% off and 85% right in sign). RPBE met it. Trends between faces are barely tested. No measured case had a halogen, a precursor or a large ligand, or was on Mo or a silicide.", "In all 26 whole reactions that were checked against tabulated enthalpies (of metal halides, carbonyls and RuO₄), all four methods put the way from the gaseous precursor to the film too far uphill, by a mean 1.6 to 1.9 eV a molecule (47% to 57% of the mean size). Their spread doesn't show this error, and how it's shared among the steps is unknown.", "A random 162 steps were searched again on PET-MAD alone, about three times as hard and from another seed. In rev-vdW-DF2 its top was over 0.1 eV lower (about 14% of a typical barrier) in 24, and that much higher in 11. Only 10 of the lower ones were converged saddles that lead to the products, and those were at most 0.5 eV lower.", "As a test of the program alone, VASP made r²SCAN+rVV10 single points on the same structures for 1099 steps of smaller fragments without spin. Its barriers differed from our DFT code's by a mean 0.004 eV (0.6% of their mean size), and by at most 0.03."], "outcome": "On the lowest proposed path DFT couldn't converge this step's saddle, so the barrier is only an estimate, which may be too high or too low. The top is no stationary point: DFT relaxed it with its reacting coordinates held where PET-MAD's path was highest, and with springs on any other bond within the adsorbate that was about to part. ", "reaction_energy_eV": {"rev-vdW-DF2": 1.4, "r²SCAN+rVV10": 1.31, "optB88-vdW": 1.38, "RPBE": 1.75, "range": "0.44 eV, 30% of their mean size (0.09 eV without RPBE)", "signs": "agree"}, "in_rev-vdW-DF2": {"apart": {"Ti(NH3)CpCl2*": "Ti to 1 N and 4 Ti; Cl to 1 Ti (×2)", "Ti(HCl)(NH2)CpCl*": "Ti to 1 N and 4 Ti; C to 1 Ti; Cl to 1 Ti (×2); N to 1 Ti"}, "at_the_top": {"bonds_to_the_slab_Å": {"Ti1–N(s)": [2.28], "Ti1–Ti(s)": [3.23, 3.24, 3.41], "Cl12–Ti(s)": [2.47]}, "own_bonds_Å": {"Ti1–C2": 2.39, "Ti1–C4": 2.34, "C2–C4": 1.44, "Ti1–C6": 2.37, "C4–C6": 1.43, "Ti1–C8": 2.42, "C6–C8": 1.41, "Ti1–C10": 2.41, "C2–C10": 1.42, "C8–C10": 1.41, "Ti1–Cl12": 2.47, "Ti1–Cl13": 2.84, "Ti1–N14": 2.0, "Cl13–H17": 1.29}, "bader_charge_e": -0.21, "bader_charges_e": {"Ti1": 1.64, "C2": -0.21, "C4": -0.21, "C6": -0.14, "C8": -0.1, "C10": -0.11, "Cl12": -0.68, "Cl13": -0.32, "N14": -1.17}, "work_function_eV": {"clean": 3.17, "with_it": 2.99}, "d_band_centre_of_the_bonded_atoms_when_clean_eV": 0.79, "moment_of_the_cell_μB": 0.22, "largest_move_of_a_slab_atom_Å": 0.19, "wavenumbers_cm-1": "355i 74i 28 58 63 74 94 106 118 149 178 186 231 240 272 294 307 330 339 446 508 546 583 592 643 763 792 795 819 825 872 897 970 994 1041 1055 1115 1228 1336 1361 1412 1424 1511 2730 3061 3111 3139 3151 3161 3348 3448"}}, "run_times": ["a search for a fragment's poses with the learned potential PET-MAD (113 atoms): 664 s on 16 vCPUs (AMD EPYC).", "a search for a step's saddles with the learned potential PET-MAD (113 atoms): 3,270 s on 16 vCPUs (Intel Xeon).", "rev-vdW-DF2 search for a saddle and its ends in our DFT code, with the learned potential PET-MAD choosing the steps (113 atoms): 1,683 s on 16 vCPUs (AMD EPYC).", "rev-vdW-DF2 relaxation of a slab in our DFT code (96 atoms): 72 s on 16 vCPUs (Intel Xeon).", "rev-vdW-DF2 single point on a slab in our DFT code, with a search for lower electronic states, 2 runs (96 atoms): 30 to 1,072 s each on 16 vCPUs (AMD EPYC, Intel Xeon).", "r²SCAN+rVV10 single point on a slab in our DFT code, with a search for lower electronic states (96 atoms): 222 s on 16 vCPUs (AMD EPYC).", "optB88-vdW single point on a slab in our DFT code, with a search for lower electronic states (96 atoms): 52 s on 16 vCPUs (AMD EPYC).", "RPBE single point on a slab in our DFT code, with a search for lower electronic states (96 atoms): 204 s on 16 vCPUs (Intel Xeon).", "searches for saddles and their ends with a learned potential, and not DFT (113 atoms): 49 s on one shared H100.", "rev-vdW-DF2 single point on a slab in our DFT code, with a search for lower electronic states (113 atoms): 203 s on 32 vCPUs (AMD EPYC).", "r²SCAN+rVV10 single point on a slab in our DFT code, with a search for lower electronic states (113 atoms): 266 s on 32 vCPUs (AMD EPYC).", "optB88-vdW single point on a slab in our DFT code, with a search for lower electronic states (113 atoms): 241 s on 32 vCPUs (AMD EPYC).", "RPBE single point on a slab in our DFT code, with a search for lower electronic states (113 atoms): 551 s on 32 vCPUs (Intel Xeon).", "rev-vdW-DF2 force constants of an adsorbate by finite differences in our DFT code, 3 runs (113 atoms): 1,371 to 3,695 s each on 16 vCPUs (AMD EPYC, Intel Xeon)."]}